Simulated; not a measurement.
{"formula": "Sr3Th2ZrP6", "space_group": "C2/m", "property": "refractive index and optical absorption", "method": {"name": "r²SCAN+rVV10 by independent particles, moved to HSE06's gap, without excitons, local fields, phonons or spin–orbit coupling", "program": "dft", "known_error": "In our tests on 54 crystals with direct gaps over 1.2 eV, it missed the refractive index measured below the gap by 3% on average, while Abbe numbers were about a quarter too high, and absorption near the edge was often only half the measured."}, "notes": ["Coordinates of k are in the reciprocal axes of the conventional cell."], "caution": "Some of these results are doubtful; see the notes after them.", "values": {"refractive_index_at_long_wavelengths": 3.54, "electronic_permittivity": 12.5, "refractive_index_at_589_nm": 3.71, "refractive_index_at_589_nm_by_polarisation": {"perpendicular to the ab plane": 3.13, "along b": 3.92, "along a": 4.01}, "birefringence_at_long_wavelengths": 0.336, "birefringence_at_589_nm": 0.88, "abbe_number": null, "onset_of_direct_absorption_at_1_per_μm_eV": 1.01, "onset_above_band_gap_eV": 0.51, "onset_of_direct_absorption_at_10_per_μm_eV": 1.25, "direct_absorption_at_589_nm_per_μm": 32, "efficiency_of_an_ideal_solar_cell_0.5_μm_thick_by_direct_absorption_percent": 10.1}, "structure": {"cell": {"a": 7.19, "b": 12.456, "c": 7.364, "beta": 109.05}, "sites": [["Sr", "2a", 0, 0, 0], ["Sr", "4g", 0, 0.3318, 0], ["Th", "4h", 0, 0.1664, 0.5], ["Zr", "2d", 0, 0.5, 0.5], ["P", "4i", 0.2558, 0, 0.7199], ["P", "8j", 0.2323, 0.341, 0.72]], "relaxed_in": "r²SCAN+rVV10", "starting_structure": "a calculated one from the Alexandria database"}, "ground_state": {"method": "r²SCAN+rVV10", "program": "dft", "energy_above_hull_meV_per_atom": 24, "magnetic_order": "none"}, "notes_on_the_results": {"notes": ["Every transition is moved up by 0.30 eV, which makes the least direct gap 1.00 eV, as in HSE06. The band gap in HSE06 is 0.50 eV, and without phonons nothing is absorbed between the two.", "The transition across r²SCAN+rVV10's least direct gap, at the zone-boundary point k = (0.5, 0.5, −0.5), is allowed: its Kane energy 2|p|²/m is 1.33 eV, as a mean over polarisations.", "Some polarisation reaches 1 per μm at 1.00 eV, and at 1.11 eV all of them do, a spread of 0.11 eV. The first polarisation lies at 4° from a and the last perpendicular to the ab plane, 88° apart.", "Up to 8 eV, the mean ε₂, smoothed by 0.1 eV, has peaks of 11 at 2.2 eV and 9.2 at 3.7 eV.", "Light of 589 nm lies above the direct gap, so the index there is the real part of a complex one, which we haven't tested and which can change fast with the wavelength. The mean index doesn't rise from 656 nm to 486, where it is 3.70 and 3.03, so it has no Abbe number.", "Sunlight (AM1.5G) offers 66.7 mA/cm² above the band gap of 0.50 eV, of which a film 500 nm thick on a mirror, with no reflection at its front, absorbs 47.6 by direct transitions. With only the radiative loss of a perfect absorber with that gap, a film's efficiency would be 10.1%. With so indirect a gap a real film also absorbs with a phonon's help, as silicon does, and could be far more efficient.", "Spin–orbit coupling, which is left out, narrows the least direct gap by 0.11 eV, and may move the onsets by as much.", "The onsets share the error of HSE06's gap. In our tests on 27 semiconductors to which it gave under 1 eV, HSE06 missed the measured gap by 0.2 eV on average.", "The remaining notes are on the crystal's structure and ground state.", "In r²SCAN+rVV10, a gap as narrow as this crystal's is often half the real one, or less."]}, "run_times": {"this_property": ["HSE06 single point with band energies (12 atoms, 4×4×4 k-mesh, bands at 2 k-points): 44 s on 16 vCPUs (Intel Xeon).", "r²SCAN+rVV10 single point with independent-particle optics (12 atoms, 108 k-points, 149 bands, k·p interpolation between the k-points): 51 s on 16 vCPUs (Intel Xeon).", "r²SCAN+rVV10 single point with independent-particle optics (12 atoms, 108 k-points, 1 k-point for the optics, 63 empty bands): 21 s on 16 vCPUs (Intel Xeon).", "Together these used 31 vCPU-minutes."]}}